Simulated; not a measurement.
{"formula": "CuMgPt2O6", "space_group": "Cmmm", "property": "band gap and magnetic moments under pressure", "method": {"name": "r²SCAN, from cells of slightly less and more volume with the shape and atoms relaxed, at 0 K", "program": "dft", "known_error": "In our tests of r²SCAN on nine mostly stiff crystals without moments, the gap's dE/d ln V was on average 1.0 eV from the measured one and its dE/dP 7 meV per GPa, though a soft crystal's error per GPa can be many times that, and those tests say nothing of a magnet's slopes."}, "notes": ["The slopes leave out spin–orbit coupling, which can change them.", "The remaining notes are on the crystal's structure and ground state.", "r²SCAN can choose the wrong magnetic order, or give one to a crystal that really has none."], "caution": "The crystal's structure or ground state is in some doubt; see the notes after the results.", "structure": {"cell": {"a": 6.974, "b": 9.858, "c": 3.15}, "sites": [["Cu", "2a", 0, 0, 0], ["Mg", "2b", 0.5, 0, 0], ["Pt", "4f", 0.25, 0.25, 0.5], ["O", "4j", 0, 0.3546, 0.5], ["O", "8p", 0.2032, 0.127, 0]], "relaxed_in": "r²SCAN", "starting_structure": "a guess, made by putting other elements into another crystal's structure, and relaxing or resizing it with learned potentials"}, "values": {"gap_slope_with_pressure_meV_per_GPa": 5.2, "gap_slope_with_log_volume_eV": -1.07, "least_direct_gap_slope_with_log_volume_eV": -1.39, "log_moment_slope_with_log_volume": 0.12, "hydrostatic_bulk_modulus_GPa": 205}, "ground_state": {"method": "r²SCAN", "program": "dft", "energy_above_hull_meV_per_atom": 0, "band_gap_eV": 0.87, "band_gap_with_spin_orbit_eV": 0.9, "magnetic_order": "antiferromagnetic"}, "notes_on_the_results": {"notes": ["With 2% less and more volume (steps of 0.02 in ln V), and the shape and atoms relaxed, in the same magnetic order, the pressure changes by +4.28 and −3.91 GPa, which is a bulk modulus of 205 GPa. Each 1% of volume changes a by 0.40%, b by 0.28% and c by 0.33%.", "The r²SCAN gap changes by +21 meV when squeezed and by −22 meV when stretched, so dE/d ln V is −1.07 eV and dE/dP is 5.2 meV per GPa.", "The least direct gap changes by +28 meV when squeezed and by −28 meV when stretched, so its dE/d ln V is −1.39 eV and its dE/dP is 6.8 meV per GPa.", "The integral of the spin density's size, which is 0.11 μB per atom, changes by −0.24% when squeezed and by +0.25% when stretched, so d ln m/d ln V is 0.12.", "The remaining notes are on the crystal's structure and ground state.", "Without a U, the gap in r²SCAN of a compound with moments on an open d shell can be several times too narrow."]}, "run_times": {"this_property": ["r²SCAN relaxation in a fixed cell, 6 runs (20 atoms, 192 k-points, spin-polarised): from 16 s (1 step) to 31 s (4 steps) on 16 vCPUs (AMD EPYC), summing to 2.2 min.", "r²SCAN single point with band energies, 3 runs (20 atoms, 192 k-points, spin-polarised): from 14 s (bands at 36 k-points) to 21 s (bands at 44 k-points) on 16 vCPUs (AMD EPYC), summing to 50 s.", "Together these used 49 vCPU-minutes."]}}